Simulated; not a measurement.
{"formula": "MoF3", "space_group": "R-3c", "property": "quasiparticle band gap", "method": {"name": "G₀W₀ from r²SCAN, without phonons or spin–orbit coupling, but for the values that name the coupling", "program": "VASP 6.6.1", "known_error": "We have no test on such magnets, and in our tests on 16 magnetic insulators of 3d metals, G₀W₀ from r²SCAN missed the measured gap, mostly an optical one, by 0.35 eV on average and by 1.1 at worst, and was usually too narrow."}, "notes": ["The d orbitals of Mo are filled as in the ground state, but neither r²SCAN nor G₀W₀ has a U.", "Excitations within a partly filled d shell can absorb light far below this gap.", "VASP gives the quasiparticle levels, in the ground state's magnetic order, and our own scripts extrapolate them in k-points and basis and interpolate them between k-points.", "Coordinates of k are in the reciprocal axes of the conventional cell.", "The remaining notes are on the crystal's structure and ground state.", "The gap in r²SCAN+U may be too narrow, but a U on Mo or W can also open a gap in a crystal that is really a metal.", "r²SCAN+U can choose the wrong magnetic order, or give one to a crystal that really has none."], "values": {"band_gap_eV": 5.03, "gap_type": "indirect", "valence_top_at": "zone-boundary point k = (0, 0, 1.5)", "conduction_bottom_at": "zone-boundary point k = (0, 0.5, 1)", "least_direct_gap_eV": 5.11, "least_direct_gap_at": "zone-boundary point k = (0, 0.5, 1)", "numerical_error_eV": 0.06, "band_gap_with_spin_orbit_eV": 4.86, "band_gap_in_r²SCAN_eV": 2.58, "quasiparticle_weight_at_valence_top": 0.76, "quasiparticle_weight_at_conduction_bottom": 0.77}, "structure": {"cell": {"a": 5.187, "c": 14.612}, "sites": [["Mo", "6b", 0, 0, 0], ["F", "18e", 0.3591, 0, 0.25]], "relaxed_in": "r²SCAN+U (U = 2.7 eV on Mo)", "starting_structure": "a measured one from the Crystallography Open Database"}, "ground_state": {"method": "r²SCAN+U", "program": "our DFT code", "energy_above_hull_meV_per_atom": 0, "band_gap_eV": 4.34, "magnetic_order": "antiferromagnetic"}, "notes_on_the_results": {"notes": ["By their charge within the atoms' spheres, the states at the top are 70% Mo d and 14% F p, and those at the bottom 76% Mo d. In these runs r²SCAN's own gap is 2.58 eV. The electrons' permittivity ε∞, in the RPA on r²SCAN's orbitals, is 2.8 on the finest mesh. The quasiparticles' weights Z are 0.76 at the top and 0.77 at the bottom.", "Convergence: meshes of 8 and 16 k-points, with the screening and the empty bands cut off at 100 eV, put the two edge states 5.03 eV apart. Extrapolating the mesh changes that by −0.01 eV, and extrapolating the basis by 0.00 eV. These steps are numerical, and only their sum is G₀W₀'s gap. The basis's effect was found on a coarse mesh, with cutoffs of up to 400 eV, and carried to these states by a fit on their orbitals. The gap's numerical error is about ±0.06 eV, mostly from the basis.", "With spin–orbit coupling and the spins along c, the gap is 4.86 eV. The shifts are those of like states in self-consistent r²SCAN+U, at the edges' k-points and others near them in energy. That run has a U of 4 eV, starts from the collinear filling of the d orbitals, and tries no other."]}, "run_times": {"this_property": ["VASP, G₀W₀@r²SCAN quasiparticle energies with ground states in r²SCAN+U and r²SCAN, 4 runs (8 atoms, spin-polarised): from 95 s (4 k-points, 288 bands, 100 eV screening cutoff) to 7.0 min (4 k-points, 1,120 bands, 260 eV screening cutoff) on 16 vCPUs, summing to 15 min.", "VASP, G₀W₀@r²SCAN quasiparticle energies with ground states in r²SCAN+U and r²SCAN (8 atoms, 4 k-points, 2,112 bands, 400 eV screening cutoff, spin-polarised): 25 min on 32 vCPUs (AMD EPYC).", "VASP, r²SCAN+U band energies with and without spin–orbit coupling, including ground states in r²SCAN+U and r²SCAN (8 atoms, 4 k-points, spin-polarised): 3.4 min on 16 vCPUs (AMD EPYC).", "Together these used 18 vCPU-hours."]}}